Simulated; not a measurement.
{"formula": "Ni2TiGa", "space_group": "Fm-3m", "property": "surface energy and work function", "of": {"face": "(1 1 1)", "terminations": ["half a plane of Ni, with Ti at 0.84 Å beneath it as cut", "half a plane of Ni, with Ga at 0.84 Å beneath it as cut"]}, "method": {"name": "r²SCAN on a slab", "program": "dft", "known_error": "In our r²SCAN tests, work functions were 0.2 eV too low on average and up to 0.7 (37 faces of 16 crystals), and five elements' mean surface energies within 21% of measurement; compounds' are untested."}, "notes": ["The slab has no spin, so any moment that Ni would take up at the face is left out.", "The surface stress is rough: in our test on one face of a metal, it went from 0.8 to 1.9 N/m with the mesh and the thickness.", "The cut leaves half of one plane on each side, and a face that ends in a whole plane can have very different values.", "The cut breaks 20.4 Ni–Ga (2.53 Å), 20.4 Ni–Ni (2.92 Å), 20.4 Ni–Ti (2.53 Å) and 20.4 Ti–Ga (2.92 Å) bonds per nm², for the two new faces together.", "The slab's two sides differ, so its energy and stress are their means, and any pair of numbers is in the order of the terminations.", "The slab is bare and stoichiometric. A learned potential (PET-OMat) chose its cut and starting positions, from which r²SCAN relaxed it, with its middle held. A reconstruction may have been missed, and no other thickness was tried."], "values": {"mean_surface_energy_J_per_m2": 2.22, "work_function_eV": [3.93, 4.27], "mean_tensile_surface_stress_averaged_over_directions_N_per_m": 1.9, "outer_atoms_move_out_from_slab_middle_A": [{"Ni": -0.32}, {"Ni": -0.36}]}, "structure": {"cell": {"a": 5.833}, "sites": [["Ni", "8c", 0.25, 0.25, 0.25], ["Ti", "4a", 0, 0, 0], ["Ga", "4b", 0.5, 0.5, 0.5]], "relaxed_in": "r²SCAN", "starting_structure": "a measured one from the Crystallography Open Database", "slab": {"atoms": 40, "thickness_A": 16.8, "surface_cell": {"a": 4.12, "b": 7.14, "gamma": 90.0}}}, "ground_state": {"method": "r²SCAN", "program": "dft", "energy_above_hull_meV_per_atom": 0, "magnetic_order": "none"}, "notes_on_the_results": {"notes": ["Another cut of this face gives 2.17 J/m², as the mean of its two sides.", "Another cut of this face gives 2.19 J/m²."]}, "run_times": {"this_property": ["The learned potential PET-OMat, first guess at the structure, which DFT may not use (4 atoms): 7 s on 4 vCPUs (Intel Xeon).", "The learned potential PET-OMat, screening and relaxations of candidate slabs, 3 runs (at most 112 atoms): from 31 s (1 face) to 78 s (7 faces) on 16 vCPUs (AMD EPYC), summing to 2.4 min.", "r²SCAN relaxation in a fixed cell, 6 runs (cell with vacuum): from 19 s (20 atoms, 81 k-points, 4 steps) to 1.8 min (40 atoms, 54 k-points, 5 steps) on 16 vCPUs, summing to 4.6 min.", "r²SCAN single point, 4 runs: from 27 s (4 atoms, 3,920 k-points) to 2.6 min (28 atoms, 140 k-points, cell with vacuum) on 4 vCPUs, summing to 4.9 min.", "r²SCAN single point, 7 runs: from 21 s (20 atoms, 196 k-points, cell with vacuum) to 3.2 min (40 atoms, 112 k-points, cell with vacuum) on 16 vCPUs (AMD EPYC), summing to 7.4 min.", "Together these used 4.2 vCPU-hours.", "These runs were for 6 cuts of its faces together."]}}